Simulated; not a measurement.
{"material": "amorphous In₆₇Si₁₅Sn₁₀Zn₈ oxide", "nominal_atomic_percent": {"In": 25.92, "O": 61.32, "Si": 5.8, "Sn": 3.87, "Zn": 3.09}, "how_its_cells_were_made": "The learned potential PET-MAD-S 1.6 cooled 6 melts of about 100 atoms (starting temperature 3200 to 3400 K) at 70 to 76 K/ps, with its pressure corrected to DFT's, to 45% of their starting temperature, and then to 300 K in a few ps. VASP, in r²SCAN+rVV10 without spin, then relaxed each glass's atoms and volume at 0 K. Springs kept the hot anions from pairing. So fast a quench leaves more disorder than a real glass has, and the composition may really crystallise or unmix.", "cell": "Number 4 of 6. One cell's values scatter about the glass's.", "atoms_in_the_cell": {"In": 26, "O": 60, "Si": 5, "Sn": 4, "Zn": 3}, "structure": {"method": "A learned potential's quench, last relaxed in r²SCAN+rVV10 by our DFT code.", "cubic_cell_side_angstrom": 10.852, "positions_angstrom": {"In": [[4.54, 0.57, 6.13], [10.73, 5.89, 9.83], [10.41, 7.93, 7.4], [2.2, 8.8, 4.65], [7.71, 6.27, 7.06], [9.97, 2.89, 3.99], [10.37, 3.93, 7.37], [0.82, 9.78, 9.65], [6.26, 0.92, 0.21], [9.81, 2.49, 0.75], [3.61, 6.78, 2.16], [1.83, 1.6, 5.84], [4.16, 1.1, 2.87], [2.77, 3.78, 2.99], [5.89, 9.23, 2.41], [7.56, 3.67, 9.67], [6.97, 3.44, 2.81], [9.07, 8.08, 4.23], [9.34, 5.77, 1.81], [4.81, 3.18, 7.98], [7.52, 10.85, 4.72], [2.52, 5.3, 7.58], [7.45, 3.0, 6.16], [0.76, 8.25, 1.66], [3.9, 9.43, 10.48], [5.29, 8.2, 5.32]], "O": [[8.01, 10.77, 6.79], [2.29, 10.79, 10.83], [2.56, 9.64, 8.48], [10.26, 1.25, 2.4], [8.46, 10.19, 9.33], [3.05, 2.43, 10.28], [9.48, 8.04, 2.11], [3.36, 7.89, 6.37], [6.17, 5.33, 10.54], [1.14, 4.82, 6.1], [3.48, 4.84, 1.39], [0.34, 1.91, 7.44], [2.38, 1.85, 1.91], [3.99, 4.88, 8.99], [7.03, 8.77, 4.11], [9.01, 3.7, 2.33], [5.56, 2.34, 1.84], [4.16, 8.42, 3.57], [5.68, 2.7, 9.84], [9.6, 6.08, 3.93], [5.6, 10.35, 9.57], [6.88, 4.47, 7.75], [5.48, 7.46, 1.21], [4.14, 4.54, 6.38], [4.0, 5.45, 3.94], [9.33, 4.44, 10.59], [5.54, 9.68, 6.72], [6.11, 3.93, 4.67], [8.02, 1.96, 0.02], [0.33, 6.23, 0.95], [7.95, 7.17, 0.19], [8.71, 2.51, 8.08], [10.3, 8.01, 9.6], [1.02, 9.9, 3.18], [10.8, 10.06, 7.75], [1.64, 7.17, 8.12], [0.6, 1.84, 10.57], [0.42, 7.79, 5.44], [7.4, 10.06, 1.18], [0.17, 1.18, 4.74], [9.66, 5.88, 7.9], [2.76, 10.61, 5.48], [4.1, 7.78, 9.01], [1.03, 4.37, 8.82], [2.68, 8.15, 0.81], [3.15, 1.96, 7.41], [7.15, 5.56, 2.12], [9.41, 10.16, 4.07], [1.75, 7.09, 3.31], [6.77, 7.59, 8.39], [5.99, 6.31, 5.63], [10.62, 9.89, 0.56], [8.61, 7.96, 6.29], [5.48, 0.15, 4.19], [3.31, 2.31, 4.4], [9.24, 3.94, 5.65], [0.79, 4.17, 3.47], [5.94, 1.83, 6.88], [7.94, 1.99, 4.29], [4.7, 10.58, 1.33]], "Si": [[6.66, 6.4, 0.81], [5.02, 5.05, 5.13], [10.69, 0.13, 3.48], [2.1, 1.5, 0.35], [2.95, 8.18, 7.94]], "Sn": [[6.86, 9.58, 8.2], [9.49, 0.67, 7.91], [8.85, 9.0, 0.28], [0.62, 5.91, 4.53]], "Zn": [[1.74, 2.49, 8.82], [4.33, 3.89, 10.81], [5.34, 6.33, 9.05]]}}, "density": {"method": "The volume that VASP's r²SCAN+rVV10 gave after the learned potential's quench.", "known_error": "It was 4% from the measured density (root mean square) in 45 oxide glasses and dense films.", "g_per_cm3": 6.18}, "thermal_conductivity": {"method": "Calculated by the harmonic theory of Allen and Feldman, in r²SCAN+rVV10 without spin, by our plane-wave PAW DFT code. That relaxed the cell's atoms again at its volume, to 0.003 eV/Å, and found its force constants by perturbation theory, at 500 eV and Γ. They were interpolated to 4×4×4 wavevectors, with the long-ranged forces of the Born charges. A mode's diffusivity sums its couplings to the others by the heat flux, and we gave that sum's delta function a Gaussian's standard deviation of 1.1 meV, which is four spacings of the lower half of the modes. The modes have Bose–Einstein statistics, and the structure is frozen at every temperature. Anharmonicity, the long free paths of sound waves, any electrons' heat and a film's interfaces are left out.", "known_error": "It usually reads low, and it failed its check on films. For about 55 bulk oxide glasses at room temperature, it gave a median 0.8 of the measured value, and 0.65 to 1.1 for eight in ten. About a quarter of those were measured as diffusivities, which we multiplied by our own heat capacities. For 19 oxide and nitride films the median was 0.8 too, but that range was 0.5 to 1.6, and it predicted the changes between one laboratory's films no better than assuming none. In–Zn and In–Ga–Zn oxides read 0.45 to 0.75, and no oxide of Hf or Zr could be checked. Other temperatures are nearly unchecked, and the cold values can be much lower still, as Si₃N₄'s was at 100 K.", "at_300_k_w_per_m_k": 0.729, "along_x_y_and_z_at_300_k_w_per_m_k": [0.758, 0.732, 0.697], "by_temperature_w_per_m_k": {"100 K": 0.421, "150 K": 0.546, "200 K": 0.632, "250 K": 0.689, "300 K": 0.729, "400 K": 0.777, "500 K": 0.803, "600 K": 0.819}}, "dielectric_response": {"method": "Perturbation theory in r²SCAN+rVV10 by our DFT code, on a shifted 2×2×2 mesh, with the ions' part from the harmonic modes at Γ. One soft mode can dominate that part in a cell.", "known_error": "These weren't themselves checked against measurements. In 356 oxide cells both constants were a median 2% above those of a method in VASP, whose static constant erred by about 25% against measured oxides. That one was 1.6 to 1.8 times too high for five of nine films with much La or Zr, and only 0.4 to 0.6 of the four highest measured constants, those of Nb₂O₅, SrTa₂O₆, LaLuO₃ and a bismuth borate.", "electronic_dielectric_constant": 4.05, "static_dielectric_constant": 12.1, "mean_born_charges_e": {"In": 3.24, "O": -2.05, "Si": 3.28, "Sn": 3.87, "Zn": 2.25}}, "run_times": ["r²SCAN+rVV10 relaxation, perturbation theory with a field and Allen–Feldman sums in our DFT code (98 atoms): 580 s on 16 vCPUs (AMD EPYC)."]}